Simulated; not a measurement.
{"formula": "BaSrAs2", "space_group": "P-62m", "property": "large polarons", "method": {"name": "r²SCAN+rVV10, by Fröhlich's model and Feynman's solution of it, from the band masses, the Born charges and the vibrations at Γ, with the response to a field in r²SCAN", "program": "dft", "known_error": "In our tests on six simple semiconductors and halides, the electrons' coupling lay within 20% of the value that follows from measurements in five (listed by Devreese, arXiv:cond-mat/0004497) and was half of it in CuCl (whose measured phonon we took from memory), and holes, edges of d or f bands and compounds of Pb, Bi or Po weren't tested."}, "notes": ["Spin–orbit coupling is left out. Where an edge is made of the levels of As, other than s levels, it can change that carrier's mass severalfold, and the other values change with the mass.", "Masses are in electron masses, at the polar phonons' energy from each band edge, and α is the Fröhlich coupling. The model leaves out short-range forces, which can trap a carrier whatever its α."], "caution": "Some of these results are doubtful; see the notes after them.", "values": {"electron_frohlich_coupling": 0.91, "electron_polaron_binding_meV": 19, "electron_polaron_mass_m_e": 0.36, "hole_frohlich_coupling": 1.21, "hole_polaron_binding_meV": 25, "hole_polaron_mass_m_e": 0.88, "mean_longitudinal_polar_phonon_meV": 21}, "structure": {"cell": {"a": 8.446, "c": 6.439}, "sites": [["Ba", "3f", 0.3595, 0, 0], ["Sr", "3g", 0.6901, 0, 0.5], ["As", "2e", 0, 0, 0.1976], ["As", "4h", "1/3", "2/3", 0.3052]], "relaxed_in": "r²SCAN+rVV10", "starting_structure": "a calculated one from the Open Quantum Materials Database"}, "ground_state": {"method": "r²SCAN+rVV10", "program": "dft", "energy_above_hull_meV_per_atom": 3, "magnetic_order": "none"}, "notes_on_the_results": {"notes": ["ε∞ is 7.22 and ε₀ is 12.0, and 1/ε∞ − 1/ε₀, as a mean over directions, is 0.0551. The longitudinal polar modes that screen most lie between 16 and 23 meV.", "Electrons, at A: the conductivity mass is 0.29, and α uses ⟨√m⟩² = 0.40. Summed over the polar modes, α is 0.91, and with a mean phonon of 21 meV the length √(ħ/2mω) is 21.3 Å. The polaron is bound by 19.3 meV, and its mass is 0.36. With the band's anisotropy, the coupling is taken to add to the polaron's mass as α = 1.24 would in a round band. By direction and band, the masses run from about 0.12 to 0.97 or more, so one mass stands for them only roughly.", "Holes, at Γ: the conductivity mass is 0.70, and α uses ⟨√m⟩² = 0.72, over 2 bands. Summed over the polar modes, α is 1.21, and with a mean phonon of 21 meV the length √(ħ/2mω) is 16.0 Å. The polaron is bound by 25.5 meV, and its mass is 0.88.", "With so narrow a calculated gap, ε∞ and a light band's mass can be far off, and the polarons' values with them.", "The remaining notes are on the crystal's structure and ground state.", "At its size, the gap in r²SCAN+rVV10 is typically 20 to 40% too narrow, by our tests, and can be under half the real one."]}, "run_times": {"this_property": ["r²SCAN+rVV10 finite-difference Γ-point phonons with their ground state (12 atoms, 80 k-points): 79 s on 16 vCPUs (Intel Xeon).", "r²SCAN DFPT permittivity and Born charges with their ground state (12 atoms, 80 k-points, 252-point k-mesh for the density and further k-points of its own for the field's response): 90 s on 16 vCPUs (AMD EPYC).", "r²SCAN+rVV10 single point with band energies, 2 runs (12 atoms, 80 k-points, bands at 42 k-points): 10 to 17 s each on 16 vCPUs (Intel Xeon).", "Together these used 52 vCPU-minutes."]}}